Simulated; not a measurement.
{"formula": "RbPtO2", "space_group": "Cmcm", "property": "electric field gradients and quadrupole couplings", "method": {"name": "r²SCAN", "program": "dft", "known_error": "In our tests on 74 crystals, none a known magnet or with a U, 83 quadrupole couplings lay typically 10% from the measured ones, but small ones can be far off, and in four salts with nearly degenerate d orbitals Fe's Mössbauer splittings were mostly 1.6 to 3 times too large."}, "notes": ["The gradients are for atoms at rest. Vzz is the tensor's principal value of largest size. A coupling is the size of eQVzz/h, for the isotope's tabulated quadrupole moment Q (Stone, IAEA, INDC(NDS)-0833, 2021).", "Spin–orbit coupling is left out, which can move the gradients at and beside Pt. In our tests it moved some heavy elements' by next to nothing, and Bi's in Bi₂Se₃ by over half.", "The remaining notes are on the crystal's structure and ground state.", "r²SCAN can choose the wrong magnetic order, or give one to a crystal that really has none."], "caution": "The crystal's structure or ground state is in some doubt; see the notes after the results.", "values": {"sites": {"Rb": {"Vzz_1e21_V_per_m2": -2.53, "asymmetry": 0.66, "Vzz_axis": "along b", "isotope": "87Rb", "quadrupole_coupling_size_MHz": 8.18, "highest_NQR_line_MHz": 4.38}, "Pt": {"Vzz_1e21_V_per_m2": null}, "O": {"Vzz_1e21_V_per_m2": 4.57, "asymmetry": 0.26, "isotope": "17O", "quadrupole_coupling_size_MHz": 2.83, "highest_NQR_line_MHz": 0.837}}}, "structure": {"cell": {"a": 4.854, "b": 11.909, "c": 6.059}, "sites": [["Rb", "4c", 0, 0.1949, 0.25], ["Pt", "4c", 0, 0.4973, 0.25], ["O", "8f", 0, 0.3944, 0.5052]], "relaxed_in": "r²SCAN", "starting_structure": "a calculated one from the Alexandria database"}, "ground_state": {"method": "r²SCAN", "program": "dft", "energy_above_hull_meV_per_atom": 10, "magnetic_order": "antiferromagnetic"}, "notes_on_the_results": {"notes": ["In 10²¹ V/m², Vzz comes out as +35.6 (asymmetry 0.53) at Pt. That isn't given as a value, since it's what is left of large parts that cancel, on which our codes have disagreed.", "The gradients are those of the magnetic state, whose order, uneven filling of the orbitals or slight distortion can give a site a gradient or an asymmetry that the structure's symmetry forbids. Where it makes a site's atoms differ, the largest is given. Vzz runs from +4.20 to +4.57 at O. An NQR line leaves out the hyperfine field of that order, which would split it.", "The remaining notes are on the crystal's structure and ground state.", "In its magnetic order, a distortion strains the crystal by up to 0.7% and shifts atoms by up to 0.01 Å, which is averaged out in the structure that is given.", "Where a spin is spread over several atoms, as here, the gap in r²SCAN was typically about half of HSE06's in our tests."]}, "run_times": {"this_property": ["r²SCAN single point with electric field gradients (16 atoms, 144 k-points, spin-polarised): 22 s on 16 vCPUs (AMD EPYC)."]}}